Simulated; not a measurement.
{"property": "adsorption energy beyond DFT", "adsorbate": "N", "adsorbate_name": "nitrogen atom", "adsorbate_formula": "N", "surface": "bare Pt(111)", "series": ["Adsorption of single atoms on bare Pt(111), changing the element", "Adsorption of NHx on bare Pt(111), changing the number of H", "Adsorption of N on the close-packed faces of bare metals, changing the metal"], "definition": "The energy of the slab with one adsorbate, less those of the relaxed clean slab and the free adsorbate, so that a negative one means binding. It has no zero-point, thermal or spin–orbit term.", "slab": "The slab was cut from the bulk crystal, with 4 atomic layers. The lowest 2 are held at the bulk's places. Its cell has 64 Pt, and one adsorbate on one side, which is 0.94 per nm².", "structures": "A value beyond DFT is from single points on r²SCAN+rVV10's lattice and structures, and not at its own minimum. The structure with the adsorbate is the lowest found in which it stays whole, from poses that learned potentials proposed. It is bonded to 3 Pt of the surface, in a hollow with no atom of the next layer beneath it.", "methods": {"RPA": "Exact exchange and the RPA's correlation on PBEsol's orbitals, with PAW, cutoffs of 570 eV for the orbitals and 200 eV for the response, and the DFT code's own corrections for that cutoff and for the mesh. It takes the whole slab, without spin, in a cell 20 Å high, with a shifted 2×2 mesh, and the free adsorbate in a box, spin-polarised, with 3 unpaired electrons. The slab has Fermi–Dirac smearing of 0.1 eV.", "the functionals": "Plane-wave PAW DFT, with a dipole correction and Gaussian smearing of 0.2 eV, extrapolated to none. r²SCAN+rVV10 relaxed the slabs at a cutoff of 570 eV with a Γ-centred 3×3 mesh. rev-vdW-DF2, vdW-DF2 and RPBE each relaxed the lowest structure and its references again, with no search of its own (so a looser form may be lower in it) and with the slab scaled to its own lattice, at 510 eV (570 for vdW-DF2). The free adsorbate is in a box, at Γ with 0.01 eV of smearing. The DFT code's cutoffs are the middle of a smooth edge, and its single points have its search for lower electronic states. The slab's runs have no spin, and that with the adsorbate was tested for a magnetic state."}, "known_errors": {"beyond DFT": "Against 14 measured energies of H, O, I, CH₃, CO and NO on late transition metals, RPA erred by 0.12 eV (6%) on average, which met our marks; r²SCAN+rVV10 erred by 0.54 eV (27%) in the same cases. In tests of convergence alone, a finer mesh or a higher response cutoff moved the RPA by 0.01 eV (1%) on average.", "the functionals": "Against 21 measured energies of atoms, CH₃, CO and NO on late transition metals, most at a higher coverage than ours, r²SCAN+rVV10 failed our check. It missed them by 0.55 eV on average (23% of their mean), always binding too strongly, and changes between like cases by 0.14 eV (38%). The other methods' errors in the energies were 20% in rev-vdW-DF2, 8% in vdW-DF2 and 8% in RPBE. For CO and NO alone r²SCAN+rVV10's error was 51%, and it put CO on another site on 4 of 5 metals where it is measured on top. Against the RPA on its own structures, on Cu, Ru, Mo and TiN, r²SCAN+rVV10 bound molecules more strongly by 0.42 eV on average (44%, in 38 cases), and atoms and radicals by 0.45 eV (12%, in 17). rev-vdW-DF2 did so by 21% and 13%. In 70 random cases, two searches that were at least as thorough as this one differed by over 0.05 eV in five (by up to 1.2 eV, or about 50%), and in a sixth only one of them found a minimum with the molecule whole. So a lower structure is missed in a few per cent or more. In 25 cases, 1.3 to 2 times the area moved the energy by 0.02 eV on average (1%), and 0.19 at most. On ten metallic faces two more held layers moved CO's and O's energies by 0.06 eV on average (2%), and by 0.13 at most."}, "notes": ["The energies here count from the unsheared slab, with the crystal's own stacking."], "doubts": ["Some of these results are doubtful; see the notes after them."], "adsorption_energy_eV": {"RPA": -4.24, "r²SCAN+rVV10": -4.64, "rev-vdW-DF2": -4.93, "vdW-DF2": -4.57, "RPBE": -4.5}, "agreement": "All the methods agree on the sign.", "structure": {"about": "In Å, from the slab's nearest atom, with z along the outward normal.", "cell_ang": [[11.102, 0.0, 0.0], [-5.551, 9.615, 0.0], [0.0, 0.0, 24.0]], "adsorbate": ["N 0.00 1.70 0.92"], "nearest_atoms_of_the_slab": ["Pt 0.00 0.00 0.00", "Pt -1.47 2.54 0.00", "Pt 1.47 2.54 0.00", "Pt 2.83 0.06 -0.13", "Pt -2.83 0.06 -0.13", "Pt 0.00 4.96 -0.13", "Pt 1.38 0.90 -2.37", "Pt -1.38 0.90 -2.37", "Pt 0.00 3.29 -2.37", "Pt 1.39 -2.33 -0.11"]}, "notes_on_the_results": {"doubts": ["In r²SCAN+rVV10, the DFT code gave the warning unconfirmed_nonmagnetic_state for the slab with the adsorbate."]}, "run_times": ["the RPA on PBEsol's orbitals, in the DFT code, 2 runs (64 to 65 atoms): 138 to 144 s each on one H200.", "the RPA on PBEsol's orbitals, for the free adsorbate, in the DFT code (1 atoms): 12 s on one H200."]}